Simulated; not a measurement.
{"formula": "C4H11AuBIN2", "space_group": "P-1", "property": "band gap", "method": {"name": "HSE06, without phonons or spin–orbit coupling, but for the values that name the coupling", "program": "dft", "known_error": "In our tests on 150 semiconductors to which it gave 1 to 4 eV, HSE06 missed the measured gap by 0.3 eV on average, and was up to about 1 eV too narrow in ionic ones."}, "notes": ["The change that spin–orbit coupling makes to the gap is from HSE06 made self-consistent with it.", "In our tests on 16 gaps under 4 eV, HSE06 with the coupling was 0.2 eV narrower than measured on average, and it can be 1 eV narrower in an ionic crystal.", "Coordinates of k are in the reciprocal axes of the conventional cell."], "values": {"band_gap_eV": 2.56, "gap_type": "indirect", "valence_top_at": "zone-boundary point k = (0, 0.5, −0.5)", "conduction_bottom_at": "zone-boundary point k = (0, 0.5, 0)", "least_direct_gap_eV": 2.61, "least_direct_gap_at": "zone-boundary point k = (0, 0.5, −0.5)", "band_gap_with_spin_orbit_eV": 2.37, "least_direct_gap_with_spin_orbit_eV": 2.42}, "structure": {"cell": {"a": 6.022, "b": 9.093, "c": 9.406, "alpha": 113.93, "beta": 91.53, "gamma": 102.83}, "sites": [["N", "2i", 0.0576, 0.3836, 0.1725], ["N", "2i", 0.1373, 0.3821, 0.7014], ["H", "2i", 0.0469, 0.8536, 0.4658], ["H", "2i", 0.0287, 0.1551, 0.7222], ["H", "2i", 0.0952, 0.3794, 0.4776], ["H", "2i", 0.1606, 0.6262, 0.1565], ["H", "2i", 0.2331, 0.6279, 0.3677], ["H", "2i", 0.2439, 0.1602, 0.5959], ["H", "2i", 0.2504, 0.4142, 0.9278], ["H", "2i", 0.2593, 0.5731, 0.6275], ["H", "2i", 0.3605, 0.5893, 0.8862], ["H", "2i", 0.3821, 0.3993, 0.5486], ["H", "2i", 0.469, 0.4085, 0.8025], ["Au", "1a", 0, 0, 0], ["Au", "1d", 0.5, 0, 0], ["B", "2i", 0.0982, 0.5711, 0.2499], ["C", "2i", 0.0399, 0.2418, 0.1092], ["C", "2i", 0.0877, 0.1974, 0.6336], ["C", "2i", 0.2247, 0.438, 0.5804], ["C", "2i", 0.3177, 0.4538, 0.8393], ["I", "2i", 0.4869, 0.9433, 0.7073]], "relaxed_in": "r²SCAN+rVV10", "starting_structure": "a measured one from the Crystallography Open Database"}, "ground_state": {"method": "r²SCAN+rVV10", "program": "dft", "energy_above_hull_meV_per_atom": 248, "band_gap_eV": 1.94, "band_gap_with_spin_orbit_eV": 1.76, "magnetic_order": "none"}, "run_times": {"this_property": ["HSE06 single point with band energies (40 atoms, 24 k-points, bands at 3 k-points): 24 s on 32 vCPUs (AMD EPYC).", "HSE06 single point with band energies (40 atoms, 12 k-points, bands at 1 k-point): 18 s on 16 vCPUs (AMD EPYC).", "HSE06+SOC single point with band energies (40 atoms, 12 k-points, bands at 1 k-point): 61 s on 32 vCPUs (AMD EPYC).", "Together these used 50 vCPU-minutes."]}}